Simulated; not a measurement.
{"formula": "Ga4SnO7", "space_group": "Pmn2_1", "property": "point defect", "of": {"defect": "In on Sn's site"}, "method": {"name": "r²SCAN supercell at one k-point, searched from several starting structures in PBEsol, corrected for its size, and set against HSE06's band edges", "program": "VASP 6.6.1, with our DFT code for the band edges and the permittivity, and pydefect 0.10.1 for the correction"}, "notes": ["Charges from +1 to −1 were calculated, in a supercell of 96 atoms whose images lie 10.7 Å apart. There, at one mean-value k-point, away from Γ, VASP relaxed eight defect structures with PBEsol, and then, with r²SCAN, the best at each charge that the defect held. A relaxation stops, often at its first step in the second functional, once it is predicted to gain under 4 meV more in the first or 8 meV in the second, and that gain is counted. One that runs out of steps may have up to 50 meV left. The size correction (after Kumagai and Oba) uses a static permittivity of 6.7 to 10.3 by axis.", "The remaining notes are on the crystal's structure and ground state.", "The gap in r²SCAN is typically 20 to 30% too narrow, by our tests."], "caution": "Some of these results are doubtful; see the notes after them.", "structure": {"cell": {"a": 12.953, "b": 5.329, "c": 5.065}, "sites": [["Ga", "4b", 0.1195, 0.1704, 0], ["Ga", "4b", 0.2441, 0.681, 0.0185], ["Sn", "2a", 0, 0.6689, 0.3467], ["O", "2a", 0, 0.329, 0.1061], ["O", "4b", 0.1188, 0.8344, 0.0965], ["O", "4b", 0.1425, 0.1784, 0.651], ["O", "4b", 0.2253, 0.3591, 0.1608]], "relaxed_in": "r²SCAN", "starting_structure": "a calculated one from the Alexandria database"}, "values": {"host_band_gap_eV": 3.9, "stable_charges": [1, 0, -1], "transition_levels": [{"charges": "+1/0", "above_valence_band_eV": 1.23, "below_conduction_band_eV": 2.67}, {"charges": "0/-1", "above_valence_band_eV": 2.16, "below_conduction_band_eV": 1.74}], "formation_energy_with_fermi_level_at_valence_band_top_eV": {"+1": -0.03, "0": 1.19, "-1": 3.35}, "formation_energy_with_fermi_level_in_mid_gap_eV": 1.19, "growth_for_these_energies": {"favours_the_defect": "most", "chemical_potentials_from_elements_at_0_K_eV": {"In": -0.43, "Sn": 0.0}, "in_equilibrium_with": ["the phases into which the crystal would decompose, in its place", "elemental Sn", "solid Ga₂O₃ from the Materials Project", "solid SnO₂ from the Materials Project", "solid InGaO₃ from the Materials Project"]}, "unpaired_electrons": {"+1": 0, "0": 1, "-1": 0}, "capture_of_a_carrier": {"charge_before": -1, "captures": "hole", "zero_phonon_line_eV": 2.16, "relaxation_energy_eV": 1.01, "mean_phonon_energy_meV": 43, "huang_rhys_factor": 23.2, "classical_barrier_to_nonradiative_capture_eV": 0.33, "emission_peak_if_radiative_eV": 1.15, "emission_width_at_300_K_eV": 0.59}}, "ground_state": {"method": "r²SCAN", "program": "our DFT code", "energy_above_hull_meV_per_atom": 95, "magnetic_order": "none"}, "notes_on_the_results": {"notes": ["Aligned by the mean electrostatic potential, HSE06's valence-band top lies 0.45 eV below r²SCAN's, and its conduction-band bottom 0.35 eV above r²SCAN's, whose gap is 3.09 eV with the supercell's settings. These values leave out spin–orbit coupling, which hardly changes the ground state's gap. Unless it is said below, a deep level stays put while those edges move, so its depth changes by that edge's shift.", "At a charge of −1, it has 3 O at 2.39 Å, where Sn had 3 O at 2.18 Å, and lies 0.3 Å off the site. At a charge of 0, with one unpaired electron and 59% of the atoms' spin on one In, it has 3 O at 2.16 Å, where Sn had 3 O at 2.18 Å. At a charge of +1, it has 5 O at 2.06 to 2.40 Å, where Sn had 3 O at 2.18 Å, and lies 0.5 Å off the site, and 2 O atoms have moved 0.9 Å towards the defect's site.", "These energies put the crystal 95 meV per atom above its competing phases of other formulas, so it is taken as level with them, which narrows the chemical potentials' range or fixes them.", "At a charge of −1 the defect can capture a hole from the valence-band top, which frees 2.16 eV. The atoms then move, by 5.2 amu^½ Å in mass-weighted distance, and give 1.01 eV to phonons, so the emission peaks at 1.15 eV. Of that relaxation, 0.28 eV is the correction for the cell's size, mostly for the ions' polarisation beyond it. The motion and its forces are only those within the cell. By the forces that set off that motion, the phonons' mean energy is 43 meV, and so the Huang–Rhys factor is 23. That makes the band 0.49 eV wide at half its height in the cold, and 0.59 eV at 300 K. The two states' parabolas cross 0.33 eV up, which is the classical barrier to capture without light. Any error in HSE06's gap passes into these energies. Stiff modes rule the phonons' mean energy, so the Huang–Rhys factor is a lower bound. The hole is taken from its band's edge, though by this method it first traps itself in this crystal, by 0.60 eV, which would lower the zero-phonon line by as much. In our tests in GaN, this method's emission peaks were 0.15 to 0.9 eV too low.", "O₂ is taken as no richer than at 1000 K and 1 bar, and all else is at 0 K. With the Fermi level less than 0.03 eV above the valence-band top, or less than 0.55 eV below the conduction-band bottom, its energy is below zero, so it would form until it had pushed the Fermi level back. No growth is in equilibrium with so unstable a crystal. Its own atoms' chemical potentials are on average 0.10 eV higher than those that are used, and one element's may be many times that, which would shift the formation energies, but not the levels.", "Only the nearest neighbours are listed, so longer bonds may be left out. HSE06 often makes so wide a gap too narrow, by a few tenths of an eV or, in the widest, by over 2 eV, so levels may lie further from one edge or both than is given, and one just inside the true gap may be missed. The edges' error also passes into the formation energies of charged states, and of those with a shallow or localised carrier."], "on_the_method": {"known_error": "Twenty donors' levels were 0.15 eV from measured ones on average, but the seven deeper than 0.1 eV were 0.4 off and the worst 1.4; formation energies were 0.5 eV off for Schottky and Frenkel pairs, nearly all in halides, and a like calculation of neutral oxygen vacancies was 0.8 eV off."}}, "run_times": {"this_property": ["Our DFT code, r²SCAN single point (24 atoms, 36 k-points): 19 s on 4 vCPUs (AMD EPYC).", "Our DFT code, HSE06 single point with band energies (24 atoms, 18 k-points, bands at 1 k-point): 94 s on 16 vCPUs (AMD EPYC).", "Our DFT code, r²SCAN single point with band energies (24 atoms, 64 k-points, bands at 4 k-points): 26 s on 4 vCPUs (AMD EPYC).", "Our DFT code, r²SCAN DFPT Γ-point phonons, permittivity and Born charges with their ground state (24 atoms, 36 k-points, further k-points of its own for the field's response): 2.2 min on 16 vCPUs (AMD EPYC).", "pydefect, finite-size charge corrections, 8 runs: 2 to 3 s each on 4 vCPUs, summing to 19 s.", "Its runs, timed or not, include those on the perfect crystal, and any on an element, but not those behind its hull of competing phases."]}}